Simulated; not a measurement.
{"formula": "Sr2Bi2O2S3", "space_group": "C2/m", "property": "point defect", "of": {"defect": "Sr on Bi's site"}, "method": {"name": "HSE06 supercell at one k-point, with the atoms held where r²SCAN left them after a search in PBEsol, and corrected for its size", "program": "VASP 6.6.1, with our DFT code for the band gap and the permittivities, and pydefect 0.10.1 for the correction"}, "notes": ["Charges from +1 to −1 were calculated, in a supercell of 54 atoms whose images lie 10.0 Å apart. There, at one mean-value k-point, away from Γ, VASP relaxed nine defect structures with PBEsol, and then, with r²SCAN, the best at each charge that the defect held. A relaxation stops, often at its first step in the second functional, once it is predicted to gain under 4 meV more in the first or 8 meV in the second, and that gain is counted. One that runs out of steps may have up to 50 meV left. The size correction (after Kumagai and Oba) uses a static permittivity of 12 to 109 by axis.", "Only the nearest neighbours are listed, so longer bonds may be left out.", "A shallow level's depth isn't the hybrid's own, since the model takes its mass and permittivity from the study in r²SCAN.", "The remaining notes are on the crystal's structure and ground state.", "Without spin–orbit coupling, the gap in r²SCAN of a compound of Pb, Bi or Po can be far wider than the real one, as it is in PbTe and Bi₂Te₃.", "With spin–orbit coupling a gap in r²SCAN is usually too narrow, so it needn't be nearer the real one than the gap without."], "caution": "Some of these results are doubtful; see the notes after them.", "structure": {"cell": {"a": 13.143, "b": 3.981, "c": 9.514, "beta": 124.19}, "sites": [["Sr", "4i", 0.0981, 0, 0.3913], ["Bi", "4i", 0.3079, 0, 0.8642], ["O", "4i", 0.313, 0, 0.6509], ["S", "2a", 0, 0, 0], ["S", "4i", 0.3705, 0, 0.2865]], "relaxed_in": "r²SCAN", "starting_structure": "a calculated one, made by putting other elements into a structure from the Materials Project or the Crystallography Open Database and relaxing it with the learned potential PET-OMat"}, "values": {"host_band_gap_eV": 2.08, "stable_charges": [0, -1], "transition_levels": [{"charges": "0/-1", "above_valence_band_eV": 0.0, "below_conduction_band_eV": 2.08, "kind": "shallow acceptor"}]}, "ground_state": {"method": "r²SCAN", "program": "our DFT code", "energy_above_hull_meV_per_atom": 0, "magnetic_order": "none"}, "notes_on_the_results": {"notes": ["VASP then ran HSE06 on two of the defect's structures and on the perfect cell, with the atoms held. Those are the states that were stable in r²SCAN or might become so, and the hybrid hasn't tested any other charge. The valence-band top is the perfect cell's highest level, moved by r²SCAN's step from its k-point to the true top, and the gap of 2.1 eV is HSE06's by our DFT code. These values leave out spin–orbit coupling, which narrows the ground state's gap by 0.47 eV.", "As the Fermi level rises through the gap, the defect's charge goes from 0 to −1. (0/−1) is shallow: no deeper state of its hole was found, and a hydrogen-like model with a calculated band mass of 0.56 free-electron masses binds it by under 0.01 eV. No positive state was found to be stable in the gap.", "Counting from the valence-band top, the study from r²SCAN's energies, in the same gap, has (0/−1) shallow, under 0.01 eV from the valence-band top by a hydrogen-like model.", "At a charge of −1, it has 1 O at 2.29 Å and 4 S at 2.95 Å, where Bi had 1 O at 2.07 Å and 4 S at 2.78 to 2.89 Å.", "In HSE06 some of the charge is in a band at a charge of 0, so that state is left out.", "These further numbers aren't settled. A state at a charge of 0 isn't counted, since some of the charge is in a band. If it is counted, then by HSE06's own states, at 0 and −1, (0/−1) lies 0.18 eV inside the valence band. The energy of so spread a hole depends on the cell. At its one k-point, the perfect crystal's highest filled level lies 0.36 eV below the valence-band top, and the hole gains up to 0.11 eV by exchange with itself."], "on_the_method": {"known_error": "This sort of defect wasn't checked systematically, but donors' levels deeper than 0.1 eV were 0.3 eV from measured ones on average, and anion vacancies' 0.5 eV."}}, "run_times": {"this_property": ["Our DFT code, r²SCAN single point (9 atoms, 48 k-points): 7 s on 4 vCPUs (AMD EPYC).", "Our DFT code, HSE06 single point with band energies (9 atoms, 54 k-points, bands at 4 k-points): 1.7 min on 16 vCPUs (Intel Xeon).", "Our DFT code, r²SCAN single point with band energies (9 atoms, 108 k-points, bands at 4 k-points): 9 s on 4 vCPUs (Intel Xeon 6975P-C).", "Our DFT code, r²SCAN DFPT Γ-point phonons, permittivity and Born charges with their ground state (9 atoms, 81 k-points, further k-points of its own for the field's response): 54 s on 16 vCPUs (AMD EPYC).", "Our DFT code, r²SCAN DFPT Γ-point phonons with their ground state (9 atoms, 300 k-points): 41 s on 16 vCPUs (AMD EPYC).", "pydefect, finite-size charge corrections, 13 runs: 1 to 3 s each on 4 vCPUs, summing to 27 s.", "Its runs, timed or not, include those on the perfect crystal, and the semilocal search for the defect's structures."]}}